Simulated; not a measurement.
{"formula": "Ba2YMnS5", "space_group": "Cmc2_1", "property": "band gap and magnetic moments under pressure", "method": {"name": "r²SCAN+rVV10, from cells of slightly less and more volume with the shape and atoms relaxed, at 0 K", "program": "dft", "known_error": "In our tests of r²SCAN on nine mostly stiff crystals without moments, the gap's dE/d ln V was on average 1.0 eV from the measured one and its dE/dP 7 meV per GPa, though a soft crystal's error per GPa can be many times that, and those tests say nothing of a magnet's slopes."}, "notes": ["The remaining notes are on the crystal's structure and ground state.", "r²SCAN+rVV10 can choose the wrong magnetic order, or give one to a crystal that really has none."], "caution": "Some of these results are doubtful; see the notes after them.", "structure": {"cell": {"a": 4.165, "b": 17.641, "c": 12.661}, "sites": [["Ba", "4a", 0, 0.1226, 0], ["Ba", "4a", 0, 0.1282, 0.3543], ["Y", "4a", 0, 0.1974, 0.6644], ["Mn", "4a", 0, 0.4459, 0.2566], ["S", "4a", 0, 0.0326, 0.6814], ["S", "4a", 0, 0.3078, 0.0262], ["S", "4a", 0, 0.3172, 0.3136], ["S", "4a", 0, 0.3448, 0.6761], ["S", "4a", 0, 0.5005, 0.4137]], "relaxed_in": "r²SCAN+rVV10", "starting_structure": "a calculated one from the Alexandria database"}, "values": {"gap_slope_with_pressure_meV_per_GPa": -1.1, "gap_slope_with_log_volume_eV": 0.05, "least_direct_gap_slope_with_log_volume_eV": -0.16, "log_moment_slope_with_log_volume": -0.03, "hydrostatic_bulk_modulus_GPa": 43.4}, "ground_state": {"method": "r²SCAN+rVV10", "program": "dft", "energy_above_hull_meV_per_atom": 57, "band_gap_eV": 0.26, "magnetic_order": "antiferromagnetic"}, "notes_on_the_results": {"notes": ["With 1% less and more volume (steps of 0.01 in ln V), and the shape and atoms relaxed, in the same magnetic order, the pressure changes by +0.45 and −0.42 GPa, which is a bulk modulus of 43.4 GPa. Each 1% of volume changes a by 0.14%, b by 0.52% and c by 0.33%.", "The r²SCAN+rVV10 gap changes by 0 meV when squeezed and by +1 meV when stretched, so dE/d ln V is 0.05 eV and dE/dP is −1.1 meV per GPa.", "The least direct gap changes by +2 meV when squeezed and by −1 meV when stretched, so its dE/d ln V is −0.16 eV and its dE/dP is 3.6 meV per GPa.", "The integral of the spin density's size, which is 0.49 μB per atom, changes by +0.03% when squeezed and by −0.03% when stretched, so d ln m/d ln V is −0.03.", "A slope of under 1 eV in the volume is within the method's error, so even its sign is unsure.", "The remaining notes are on the crystal's structure and ground state.", "Against the structure on which the magnetic orders were first compared, the lowest one's relaxation shifts atoms by up to 0.10 Å.", "Calculated moments can open a gap as narrow as this crystal's in one that is really a metal, as r²SCAN's do in TaSe₂, though a real gap may also be wider."]}, "run_times": {"this_property": ["r²SCAN+rVV10 relaxation in a fixed cell, 7 runs (36 atoms, 48 k-points, spin-polarised): from 75 s (1 step) to 4.4 min (6 steps) on 16 vCPUs (AMD EPYC), summing to 21 min.", "r²SCAN+rVV10 single point with band energies, 3 runs (36 atoms, 48 k-points, bands at 82 k-points, spin-polarised): 2.4 to 3.2 min each on 16 vCPUs (AMD EPYC), summing to 8.2 min.", "Together these used 7.8 vCPU-hours."]}}